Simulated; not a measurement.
{"formula": "NiAl2Br8", "space_group": "C2/c", "property": "band gap", "method": {"name": "HSE06, without phonons or spin–orbit coupling", "program": "dft", "known_error": "In our tests on 44 magnetic insulators of 3d metals, HSE06 missed the measured gap, mostly an edge of absorption, by 0.7 eV on average, and was usually too wide."}, "notes": ["HSE06's band edges were sought on its k-mesh, at points where the ground state's bands lie at or near their edges, and where its own levels pointed to a narrower gap. So a place that symmetry doesn't fix is usually taken from those bands, and is only rough.", "Excitations within a partly filled d shell can absorb light far below this gap.", "Coordinates of k are in the reciprocal axes of the conventional cell.", "The remaining notes are on the crystal's structure and ground state.", "r²SCAN+U+rVV10 can choose the wrong magnetic order, or give one to a crystal that really has none."], "caution": "The crystal's structure or ground state is in some doubt; see the notes after the results.", "values": {"band_gap_eV": 3.53, "gap_type": "indirect", "valence_top_at": "near k = (0.19, 0, −0.15)", "conduction_bottom_at": "zone-boundary point k = (0.5, 0.5, −0.5)", "least_direct_gap_eV": 3.57, "least_direct_gap_at": "zone-boundary point k = (0.5, 0.5, 0)", "sizes_of_the_largest_moments_within_atomic_spheres_μB": {"Ni": 1.65}}, "structure": {"cell": {"a": 17.952, "b": 7.837, "c": 12.22, "beta": 131.64}, "sites": [["Ni", "4e", 0, -0.0019, 0.25], ["Al", "8f", 0.0861, 0.2506, 0.5323], ["Br", "8f", 0.0745, 0.2285, 0.1969], ["Br", "8f", 0.0861, 0.2472, 0.7234], ["Br", "8f", 0.1557, 0.0048, 0.5226], ["Br", "8f", 0.1659, 0.4901, 0.5567]], "relaxed_in": "r²SCAN+U+rVV10 (U = 2.4 eV on Ni)", "starting_structure": "a calculated one from the Alexandria database"}, "ground_state": {"method": "r²SCAN+U+rVV10", "program": "dft", "energy_above_hull_meV_per_atom": 10, "band_gap_eV": 2.59, "magnetic_order": "antiferromagnetic", "kind_of_order_is_decided_in_this_method": false}, "notes_on_the_results": {"notes": ["The remaining notes are on the crystal's structure and ground state.", "The crystal's relaxation moved far from the starting structure.", "The magnetic order is undecided, since the lowest states are too close to rank with confidence."]}, "run_times": {"this_property": ["HSE06 single point with band energies (22 atoms, 16 k-points, bands at 5 k-points, spin-polarised): 1.9 min on 32 vCPUs (Intel Xeon)."]}}